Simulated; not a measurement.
{"formula": "La2Pd5Cu2Ag", "space_group": "P4/mbm", "property": "plasma frequency and Fermi velocity", "method": {"name": "r²SCAN", "program": "The DFT code and BoltzTraP2 26.3.1", "known_error": "In our tests on 28 metals, its plasma frequencies missed the measured ones by 13% in the median and were mostly too high, most of all in the magnets Fe and FeSn, at 1.7 and 2.6 times the measured."}, "notes": ["BoltzTraP2 interpolated the bands from 2704 irreducible k-points. The sums over the Fermi surface are at 300 K, without spin–orbit coupling. The plasma frequency is Drude's, unscreened. All electrons are taken to have one mean free path λ, which isn't calculated. Correlations that make electrons heavier are left out."], "structure": {"cell": {"a": 9.499, "c": 3.969}, "sites": [["La", "4g", 0.1812, 0.6812, 0], ["Pd", "2c", 0, 0.5, 0.5], ["Pd", "8j", 0.0652, 0.2082, 0.5], ["Cu", "4g", 0.3834, 0.8834, 0], ["Ag", "2a", 0, 0, 0]], "relaxed_in": "r²SCAN", "starting_structure": "a calculated one from the Alexandria database"}, "values": {"plasma_frequency_eV": 2.57, "rms_fermi_velocity_1e5_m_per_s": 3.71, "resistivity_times_mean_free_path_1e-16_ohm_m2": 30.3, "lowest_plasma_frequency_eV": 2.24, "highest_plasma_frequency_eV": 3.12, "resistivity_times_mean_free_path_along_best_axis_1e-16_ohm_m2": 22.9, "resistivity_times_mean_free_path_along_worst_axis_1e-16_ohm_m2": 36.2}, "ground_state": {"method": "r²SCAN", "program": "dft", "energy_above_hull_meV_per_atom": 41, "magnetic_order": "none"}, "notes_on_the_results": {"notes": ["The plasma frequency is 2.24 eV in the ab plane and 3.12 along c, with a root mean square of 2.57. On their own k-mesh, these sums have 0.33 states per eV and atom at the Fermi level.", "The resistivity times λ is 36.2 × 10⁻¹⁶ Ω m² in the ab plane and 22.9 along c, with a harmonic mean of 30.3."]}, "run_times": {"this_property": ["r²SCAN single point with band energies, 18 runs (20 atoms, 126 k-points): from 8 s (bands at 36 k-points) to 3.0 min (bands at 320 k-points) on 16 vCPUs, summing to 23 min.", "BoltzTraP2, band interpolation and Boltzmann transport, 6 runs (20 atoms, 8 bands): from 2 s (36 irreducible k-points) to 59 s (2,704 irreducible k-points) on 4 vCPUs (AMD EPYC), summing to 80 s.", "Together these used 6.3 vCPU-hours."]}}